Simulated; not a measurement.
{"formula": "Ba9In3N2", "space_group": "P6_3/mmc", "property": "Bader charges", "method": {"name": "r²SCAN, with Bader's analysis of the density", "program": "our DFT code", "known_error": "In our tests on over 100 crystals, our DFT code's and VASP's mean charges of an element differed by 0.01 e in the median, and by about 0.3 e at most, in perchlorates, where our DFT code's match a calculation with all the electrons."}, "notes": ["Sites are numbered by element in the order of the structure's list, and are given only where an element's atoms differ by 0.05 e or more.", "A Bader charge is not an oxidation state: in a salt it's usually smaller, and in an alloy it also counts how the atoms share the space.", "Our own script averages the atoms' charges, and gives any maximum of the density on a bond between two like atoms of a non-metal or metalloid to those atoms.", "The remaining notes are on the crystal's structure and ground state.", "r²SCAN can give a metal moments that are too large, or that the real one lacks, and can choose the wrong order."], "caution": "Some of these results are doubtful; see the notes after them.", "structure": {"cell": {"a": 7.959, "c": 19.834}, "sites": [["Ba", "6h", 0.4898, 0.9796, 0.25], ["Ba", "12k", 0.1738, 0.3476, 0.0894], ["In", "2b", 0, 0, 0.25], ["In", "4f", "1/3", "2/3", 0.5752], ["N", "4f", "1/3", "2/3", 0.1612]], "relaxed_in": "r²SCAN", "starting_structure": "a calculated one from the Alexandria database"}, "values": {"mean_charges_e": null}, "ground_state": {"method": "r²SCAN", "program": "our DFT code", "energy_above_hull_meV_per_atom": 0, "magnetic_order": "ferromagnetic", "kind_of_order_is_decided_in_this_method": false}, "notes_on_the_results": {"notes": ["A run for this analysis departs from the ground state's: a moment differs by 0.64 μB. So one of the two isn't converged, or they are in different states. For that reason its figures, which follow, don't count as the crystal's values.", "Bader charges, in e, as each element's mean: Ba +1.07, In −1.90 and N −1.82.", "The density has maxima away from the nuclei, whose 0.32 electrons per formula unit belong to no atom.", "Where an element's atoms differ, their charges by site are: Ba1 +1.14, Ba2 +1.04, In1 −2.07 and In2 −1.81.", "The atoms' regions have mean volumes, in Å³, of: Ba 33.8, In 65.4 and N 18.4.", "The remaining notes are on the crystal's structure and ground state.", "The magnetic order is undecided, since the lowest states are too close to rank with confidence."]}, "run_times": {"this_property": ["Our DFT code, r²SCAN single point with Bader charges (28 atoms, 147 k-points, spin-polarised): 4.7 min on 16 vCPUs (Intel Xeon)."]}}